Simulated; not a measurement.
{"formula": "BiGe4Te5", "space_group": "Immm", "property": "electric field gradients and quadrupole couplings", "method": {"name": "r²SCAN+rVV10", "program": "dft", "known_error": "In our tests on 74 crystals, 83 quadrupole couplings of various elements lay typically 10% from the measured ones, and within 25% four times in five, though small ones can be far off."}, "notes": ["Spin–orbit coupling is left out, which can move the gradients at and beside Bi and Te. In our tests it moved some heavy elements' by next to nothing, and Bi's in Bi₂Se₃ by over half."], "caution": "Some of these results are doubtful; see the notes after them.", "structure": {"cell": {"a": 4.155, "b": 6.024, "c": 22.008}, "sites": [["Bi", "2a", 0, 0, 0], ["Ge", "4i", 0, 0, 0.2031], ["Ge", "4i", 0, 0, 0.3963], ["Te", "2d", 0.5, 0, 0.5], ["Te", "4j", 0.5, 0, 0.1104], ["Te", "4j", 0.5, 0, 0.3028]], "relaxed_in": "r²SCAN+rVV10", "starting_structure": "a calculated one from the Alexandria database"}, "values": {"sites": null}, "ground_state": {"method": "r²SCAN+rVV10", "program": "dft", "energy_above_hull_meV_per_atom": 121, "magnetic_order": "none"}, "notes_on_the_results": {"notes": ["The gradients are for atoms at rest. Vzz is the tensor's principal value of largest size, in 10²¹ V/m², and η its asymmetry. C_Q is the size of eQVzz/h, for ²⁰⁹Bi, which has spin 9/2 and Q = −422 mb (arXiv:2503.19488). A site's number counts its element's sites in the structure's order. None is given as a value, since a gradient at Bi didn't settle.", "The gradient at Bi didn't settle, since its Vzz of about −6.37 changes by 2.36 on a coarser mesh of k-points.", "Vzz at other sites: Ge1 +2.60, Ge2 +2.17, Te1 +11.1, Te2 +7.06, Te3 −2.67 (with η = 0.91, so of unsure sign).", "At another element's site that isn't called unsure, a coarser mesh of k-points may change the gradient by up to a quarter, or by 0.04 × 10²¹ V/m² where it is small.", "The remaining notes are on the crystal's structure and ground state.", "Spin–orbit coupling takes the ground state's density of states at the Fermi level from 0.37 to 0.21 per eV per atom."]}, "run_times": {"this_property": ["r²SCAN+rVV10 single point with electric field gradients, 2 runs (10 atoms, 800 eV cutoff): 43 s (675 k-points) and 80 s (1,620 k-points) on 16 vCPUs (AMD EPYC)."]}}